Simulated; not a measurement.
{"property": "adsorption energy", "adsorbate": "CO2", "adsorbate_name": "carbon dioxide", "adsorbate_formula": "CO2", "surface": "Ru(0001), with a quarter layer of O in hcp hollows (2×2)", "series": ["Adsorption of oxidants on Ru(0001), with a quarter layer of O in hcp hollows (2×2), changing the oxidant", "Adsorption of CO2 on metals with adsorbed O, changing the metal, with its usual cover of O", "Adsorption of CO2 on the metals, nitrides and oxides that meet in selective deposition, changing the surface", "Adsorption of CO2 on Ru(0001), changing how the surface is ended"], "definition": "The energy of the slab with one adsorbate, less those of the relaxed clean slab and the free adsorbate, so that a negative one means binding. It has no zero-point, thermal or spin–orbit term.", "method": "Plane-wave PAW DFT, with a dipole correction and Gaussian smearing of 0.2 eV, extrapolated to none. r²SCAN+rVV10 relaxed the slabs at a cutoff of 570 eV with a shifted 2×2 mesh, and their energies are single points with a shifted 3×3 mesh. rev-vdW-DF2 and vdW-DF2 each relaxed the lowest structure and its references again, with no search of its own (so a looser form may be lower in it) and with the slab scaled to its own lattice, at 510 eV (570 for vdW-DF2). The free adsorbate is in a box, at Γ with 0.01 eV of smearing. The DFT code's cutoffs are the middle of a smooth edge, and its single points have its search for lower electronic states. The slab's runs have no spin.", "slab": "The slab was cut from the bulk crystal, with 4 atomic layers. The lowest 2 are held at the bulk's places. Its cell has 64 Ru and 4 O, and one adsorbate on one side, which is 0.99 per nm².", "search": "The learned potential PET-MAD with D3 and another learned potential proposed poses from 208 starts and 24 further moves. DFT took a few steps in 10 trials, and went on to relax 2. The search was for the whole molecule, and didn't look for its reactions, whose products may lie much lower. Starts were put in contact, so a barrier may lie between the gas and a structure here.", "known_errors": "This sort of face wasn't checked against measurements. On others r²SCAN+rVV10 mostly bound small adsorbates too strongly, with mean errors of 23% for atoms, radicals and CO on bare metals, 31% for other molecules there and 41% on bare conducting compounds. Against the RPA on its own structures, on Cu, Ru, Mo and TiN, r²SCAN+rVV10 bound molecules more strongly by 0.42 eV on average (44%, in 38 cases), and atoms and radicals by 0.45 eV (12%, in 17). rev-vdW-DF2 did so by 21% and 13%. In 70 random cases, two searches that were at least as thorough as this one differed by over 0.05 eV in five (by up to 1.2 eV, or about 50%), and in a sixth only one of them found a minimum with the molecule whole. So a lower structure is missed in a few per cent or more. In 25 cases, 1.3 to 2 times the area moved the energy by 0.02 eV on average (1%), and 0.19 at most. On ten metallic faces two more held layers moved CO's and O's energies by 0.06 eV on average (2%), and by 0.13 at most.", "adsorption_energy_eV": {"r²SCAN+rVV10": -0.47, "rev-vdW-DF2": -0.31, "vdW-DF2": -0.27}, "agreement": "The 3 functionals agree on the sign. They span 0.20 eV, or 43% of r²SCAN+rVV10's value.", "in_r²SCAN+rVV10": {"geometry": {"about": "A bond here is a distance within 0.4 Å of the sum of two covalent radii, or 0.3 Å with H.", "binding": "1 of its O is bonded to 1 Ru of the surface.", "bonds_to_the_surface": {"adsorbate O (which had bonds to 1 C) to surface Ru": {"ang": [2.4], "bond_index_ICOBI": [0.11]}}, "height_of_its_lowest_O_over_the_outermost_O_ang": 1.19, "its_most_changed_bonds_free_and_adsorbed_ang": {"C–O": [[1.16, 1.172], [1.16, 1.153]]}, "largest_move_in_the_slab_but_for_H_ang": {"Ru": 0.02}, "shortest_distance_to_its_periodic_images_ang": 9.22}, "parts_of_the_energy_eV": {"straining_the_slab": 0.02, "straining_the_adsorbate": 0.01, "joining_the_two_in_those_shapes": -0.5}, "rVV10's_term_within_the_whole_eV": -0.22, "bader_charges_e": {"net_on_the_adsorbate's_atoms": -0.01, "at_its_closest_bonds_before_and_after": {"adsorbate O (which had bonds to 1 C)": [-1.17, -1.21], "surface Ru": [-0.01, 0.08]}}, "dipole_of_the_free_adsorbate_debye": 0.0, "work_function_clean_and_covered_eV": [5.29, 4.96], "d_band_centre_of_the_clean_site_from_the_fermi_level_eV": {"Ru": -1.64}, "vibrations": {"about": "Harmonic and unscaled. The slab is fixed but for atoms bonded to the adsorbate (unless 6.5 or more times as heavy as their partner), so some modes are partly the slab's. The zero-point change is with all of it fixed. The adsorbed list has only modes with over 12% of their kinetic energy on the adsorbate. Modes against the surface are rough, and those under 100 cm⁻¹ aren't listed.", "free_per_cm": [2416, 1361, 668, 668], "adsorbed_per_cm": [2385, 1341, 625, 610, 146], "change_of_zero_point_energy_on_adsorption_eV": 0.01}, "structure": {"about": "In Å, from the slab's nearest atom, with z along the outward normal.", "cell_ang": [[10.788, 0.0, 0.0], [-5.394, 9.343, 0.0], [0.0, 0.0, 24.0]], "adsorbate": ["O -1.66 1.01 3.66", "C -0.84 0.51 3.02", "O 0.01 0.00 2.40"], "nearest_atoms_of_the_slab": ["Ru 0.00 0.00 0.00", "O 0.00 3.09 1.21", "O -2.68 -1.55 1.21", "O 2.70 -1.56 1.20", "Ru -1.43 2.30 0.06", "Ru -2.71 0.09 0.06", "Ru 2.71 0.09 0.06", "Ru 1.44 2.29 0.06", "Ru 1.28 -2.39 0.06", "Ru -1.27 -2.39 0.07"]}}, "as_the_other_functionals_relaxed_it": {"rev-vdW-DF2": {"lattice_longer_by_percent": 0.5, "bond_from_its_O_to_Ru_ang": 2.45}, "vdW-DF2": {"lattice_longer_by_percent": 3.6, "binding": "Its O is near enough to the surface's Ru for a long or partial bond.", "distance_from_its_O_to_Ru_ang": 2.71}}, "orbital_levels_from_the_vacuum_eV": {"about": "An empty level within 1.2 eV of the vacuum is left out.", "r²SCAN+rVV10": {"free_adsorbate": {"highest_filled": -9.39}}}, "runs_below": "They are those on the slab with its adsorbate, and any that ran out of memory. The references' had like inputs, and are left out with their warnings. The first steps were stopped after six on purpose, which the DFT code can call a failure.", "run_times": ["relaxations with a learned potential, and not DFT (71 atoms): 15 s on one shared H100.", "search for poses with the learned potential PET-MAD-S 1.6.0 and D3 (71 atoms): 624 s on 16 vCPUs (AMD EPYC).", "r²SCAN+rVV10 first steps from several poses in the DFT code, 3 runs (71 atoms): 663 to 2,696 s each on 8 vCPUs (AMD EPYC, Intel Xeon).", "r²SCAN+rVV10 relaxation (71 atoms): 894 s on 8 vCPUs (Intel Xeon).", "r²SCAN+rVV10 forces at displaced structures, for vibrations, in the DFT code (71 atoms): 1,206 s on 8 vCPUs (AMD EPYC).", "r²SCAN+rVV10 single point (71 atoms): 819 s on 8 vCPUs (Intel Xeon).", "rev-vdW-DF2 relaxation (71 atoms): 314 s on 8 vCPUs (AMD EPYC).", "rev-vdW-DF2 single point (71 atoms): 77 s on 8 vCPUs (AMD EPYC).", "vdW-DF2 relaxation (71 atoms): 315 s on 8 vCPUs (AMD EPYC).", "vdW-DF2 single point (71 atoms): 118 s on 8 vCPUs (Intel Xeon)."]}